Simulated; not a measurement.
{"title": "GeH₃C₄H₉(g) → GeH₂C₄H₉* + H*, at neighbouring atoms of two dimers in one row (bare Si and bare Si) on Si(001)-2×1", "sort": "dissociative adsorption", "process": "epitaxy on Si from the vapour, or its doping, pretreatment or contamination", "equation": "GeH₃C₄H₉(g) → GeH₂C₄H₉* + H*", "surface": "Si(001)-2×1: rows of dimers, eight to a cell. It is clean. The site is neighbouring atoms of two dimers in one row (Si and Si), which are bare. In the equation, * marks a group on the surface.", "molecules": ["isobutylgermane"], "series": [{"series": "dissociative adsorption, as the reaction changes (crystal: Si; face: (001)-2×1; cover of the other sites: none; at neighbouring atoms of two dimers in one row (bare Si and bare Si))", "what_changes": "the reaction", "here": "GeH₃C₄H₉(g) → GeH₂C₄H₉* + H*"}, {"series": "dissociative adsorption, as the site changes (reaction: GeH₃C₄H₉(g) → GeH₂C₄H₉* + H*; crystal: Si; face: (001)-2×1; cover of the other sites: none)", "what_changes": "the site", "here": "at neighbouring atoms of two dimers in one row (bare Si and bare Si)"}, {"series": "dissociative adsorption, as the crystal changes (reaction: GeH₃C₄H₉(g) → GeH₂C₄H₉* + H*; face: (001)-2×1; cover of the other sites: none; site: neighbouring atoms of two dimers in one row)", "what_changes": "the crystal", "here": "Si, at neighbouring atoms of two dimers in one row (bare Si and bare Si)"}, {"series": "dissociative adsorption, as the cover of the other sites changes (reaction: GeH₃C₄H₉(g) → GeH₂C₄H₉* + H*; crystal: Si; face: (001)-2×1; at neighbouring atoms of two dimers in one row (bare Si and bare Si))", "what_changes": "the cover of the other sites", "here": "none"}], "method": {"slab": "The slab has 7 atomic layers, and was built at the bulk's r²SCAN+rVV10 lattice constants. Its lowest two layers are held, as is the underside's ending of H. The top's reconstruction and cover were chosen, and weren't tested against others. For this record DFT relaxed all but the 64 held atoms of the slab's 144 (Si₁₁₂H₃₂), in a periodic cell of 15.37 by 15.37 Å at 90° (2.36 nm²) that is 27.5 Å high. Any DFT that went into making the slab beforehand, as for its lattice constants, was done in our DFT code, another plane-wave PAW code.", "dft": "Plane-wave PAW DFT in VASP 6.6.1, with a cutoff of 500 eV, the single k-point (0.25, 0.25), Gaussian smearing of 0.02 eV and a dipole correction. Each gas is one molecule in a box, at the same cutoff. The PAW datasets are VASP's C_GW_new, Ge_d, H_GW and Si, whose projectors are applied in real space on slabs. Structures were converged on r²SCAN+rVV10's own forces, to 0.03 eV/Å unless a doubt says otherwise, by our optimiser, in which a learned potential only chooses the next point. Each energy is then a single point from a fresh start, with its total moment held at a whole number. Where a closed shell on a slab had orbitals that polarise easily, or a narrow gap, a start with opposed moments was tried too, and a triplet if that won, if the gap was narrow or, in r²SCAN+rVV10, if one atom had filled and empty levels close together. A molecule with a small gap was tried at other total moments. Other methods began from r²SCAN+rVV10's moments, and on a slab kept an open shell's total. The lowest state is given, and that search can miss a lower one. The values in HSE06-D3(BJ), rev-vdW-DF2 and RPBE are such single points on r²SCAN+rVV10's structures, and not those methods' own minima or saddles. RPBE has no dispersion term, so can put a state that dispersion binds, as it does a large adsorbed molecule, far too high. Short launches in RPBE start each run, seed its spins, and print the charges of r²SCAN+rVV10's orbitals, which they then hold still. Their energies and forces, of which VASP can warn, aren't used.", "search": "Paths were searched with the potential PET-MAD (PET-MAD-S 1.6, learned from r²SCAN without spin), with D3(BJ) added. From 2 choices of reacting atoms it relaxed 112 poses with the bonds half made, tried to climb from 22 of them to saddles, and drove the bonds from 10 other starts, and found 7 paths, repeats included. 2 of the lowest paths were then tried in DFT. The record gives one that runs downhill from the gas if there is one, and otherwise the lowest, preferring those without side reactions. Each saddle has a negative curvature in DFT, and was followed down on both sides. A lower path, or another reaction altogether, may exist. Any barrier between the gas and the path's start wasn't searched for in DFT.", "zero_point_terms": "They are harmonic, from the vibrations of 14 atoms at and around the reacting bonds, with all the others held. Each is for r²SCAN+rVV10's own states, and needn't suit a method whose value is between others. None is given for a value whose free molecule isn't wholly among those atoms. DFT's are from central differences of 0.03 Å, which soften the turning of an X–H, so that a free H₂'s or HF's reads up to about 200i cm⁻¹. "}, "known_errors": ["This sort of step missed our check against measurements. Against 3 measured activation energies of hydrides' and HCl's sticking on Si(001) and Ge(001), with zero-point terms added and the lowest of our mechanisms for each, r²SCAN+rVV10 was off by 0.33 eV on average (98% of their mean size), and too low in each. On the same structures the error was 0.26 eV (77%) in HSE06-D3(BJ), 0.21 eV (62%) in rev-vdW-DF2, 0.19 eV (57%) in RPBE. An apparent activation energy of sticking is only a rough measure of the saddle's energy from the gas. These checks, and any counts of repeated searches, are from calculations in our DFT code, another code. On our DFT code's structures for 81 cases, VASP's barriers and energies differed from that code's by a mean 0.016 eV in r²SCAN+rVV10 (1.4% of their mean size), by 0.009 eV or less in HSE06-D3(BJ) and RPBE (under 1%), and by 0.031 eV in rev-vdW-DF2 (3%). In the 38 quickest of 64 cases that were repeated whole, r²SCAN+rVV10's values differed by a median 0.013 eV (1%). But three of those searches ended with another path or site, and had values up to fourfold, or 1.5 eV, apart.", "In 94 random steps of this kind, a second search with two to four times the tries found a path more than 0.1 eV lower, or one with no barrier, in 6, where barriers averaged 1.0 eV. Six slower ones hadn't ended, and neither search can find a mechanism that wasn't among its routes.", "In our DFT code, a finer k-mesh moved barriers and reaction energies by under 0.01 eV on average (under 1%), and by 0.17 eV at most.", "Energies are electronic ones, extrapolated to no smearing, with no zero-point, thermal or entropy terms and no spin–orbit coupling. They hold for this slab and coverage, and the slab's size wasn't varied for this case."], "doubts": ["Some of these results are doubtful; see the notes after them."], "reacting_bonds": {"site_and_mechanism": "GeH₂C₄H₉ goes to a surface Si atom and H to the other", "bonds_to_form": ["Ge145–Si11", "H159–Si15"], "bonds_to_break": ["Ge145–H159"]}, "outcome": "One saddle was found on the path.", "values": [{"quantity": "barrier", "definition": "The energy of the saddle less that of the path's start.", "eV": {"r²SCAN+rVV10": 0.38, "HSE06-D3(BJ)": 0.47, "rev-vdW-DF2": 0.34, "RPBE": 0.27}, "agreement": "The slab's 3 methods with dispersion span 0.13 eV, or 34% of r²SCAN+rVV10's value.", "zero_point_term_to_add_eV": {"r²SCAN+rVV10": -0.05}}, {"quantity": "saddle's energy from the gas", "definition": "The energy of the saddle less that of the reactants apart. It's negative where the saddle lies below the gas's level.", "eV": {"r²SCAN+rVV10": -0.46, "HSE06-D3(BJ)": -0.51, "rev-vdW-DF2": -0.45, "RPBE": 0.39}, "agreement": "The slab's 3 methods with dispersion agree on the sign, and span 0.06 eV, or 13% of r²SCAN+rVV10's value. RPBE, without dispersion, has the opposite sign to r²SCAN+rVV10."}, {"quantity": "reverse barrier", "definition": "The energy of the saddle less that of the path's end.", "eV": {"r²SCAN+rVV10": 2.02, "HSE06-D3(BJ)": 2.01, "rev-vdW-DF2": 1.62, "RPBE": 1.7}, "agreement": "The slab's 3 methods with dispersion span 0.40 eV, or 20% of r²SCAN+rVV10's value.", "zero_point_term_to_add_eV": {"r²SCAN+rVV10": -0.09}}, {"quantity": "largest rise", "definition": "Each method's own largest rise from one state to a later one, between the reactants and the products, among the states that it calculated. In r²SCAN+rVV10 it's from the path's start to the saddle.", "eV": {"r²SCAN+rVV10": 0.38, "HSE06-D3(BJ)": 0.47, "rev-vdW-DF2": 0.34, "RPBE": 0.39}, "agreement": "The slab's 3 methods with dispersion span 0.13 eV, or 34% of r²SCAN+rVV10's value.", "zero_point_term_to_add_eV": {"r²SCAN+rVV10": -0.05}}, {"quantity": "adsorption energy", "definition": "The energy of the path's start less that of the reactants apart. It's negative where the gas binds, before it reacts. Only places near the reacting sites were searched.", "eV": {"r²SCAN+rVV10": -0.84, "HSE06-D3(BJ)": -0.98, "rev-vdW-DF2": -0.78, "RPBE": 0.12}, "agreement": "The slab's 3 methods with dispersion agree on the sign, and span 0.20 eV, or 24% of r²SCAN+rVV10's value. RPBE, without dispersion, has the opposite sign to r²SCAN+rVV10."}, {"quantity": "reaction energy", "definition": "The energy of the path's end less that of the reactants apart. It's negative where the step releases energy. The product is the minimum in which this path ends, relaxed again from a start with unpaired spins, and may not be the lowest.", "eV": {"r²SCAN+rVV10": -2.48, "HSE06-D3(BJ)": -2.52, "rev-vdW-DF2": -2.07, "RPBE": -1.31}, "agreement": "The slab's 3 methods with dispersion agree on the sign, and span 0.45 eV, or 18% of r²SCAN+rVV10's value. RPBE, without dispersion, has the same sign as r²SCAN+rVV10."}, {"quantity": "reaction energy to the lowest product found", "definition": "The same equation's energy, to the lowest product of a separate search over sites and conformers, which a learned potential proposed and DFT relaxed. No path to that product was calculated. This case's series take this value. Its route or site, before it relaxed: GeH₂C₄H₉ goes to a surface Si atom and H to the other. In it Si11 is bonded to Si27, Si23, Ge145 and Si12; Si15 is bonded to H159, Si31, Si27 and Si16; Ge145 is bonded to H161, H160, C146 and Si11; H159 is bonded to Si15. It's the lower of the two in r²SCAN+rVV10, but in RPBE the product of the plain reaction energy lies lower.", "eV": {"r²SCAN+rVV10": -2.59, "HSE06-D3(BJ)": -2.66, "rev-vdW-DF2": -2.17, "RPBE": -1.26}, "agreement": "The slab's 3 methods with dispersion agree on the sign, and span 0.49 eV, or 19% of r²SCAN+rVV10's value. RPBE, without dispersion, has the same sign as r²SCAN+rVV10."}], "rate_constants": {"about": "log₁₀ of rates in s⁻¹ over one saddle at one site, by harmonic transition-state theory. Each takes its method's energies, and r²SCAN+rVV10's quantum vibrations of the atoms that the zero-point terms cover, with those under 50 cm⁻¹ raised to that. The spread is that of the methods with dispersion. It isn't the whole error, since tunnelling, other paths, anharmonic motion and the other atoms' entropy are left out. None is given where a barrier is too low for the theory, or from a molecule that the method binds by under 3kT. They haven't been checked against measurements, and aren't rates of growth or etching.", "tables": [{"of": "From the path's start over the saddle. The molecule can desorb instead, so this doesn't rank gases by how readily they react.", "rates": [{"celsius": 400, "log10_per_second": {"r²SCAN+rVV10": 9.9, "HSE06-D3(BJ)": 9.1, "rev-vdW-DF2": 10.2, "RPBE": null}, "spread_in_decades": 1.1}, {"celsius": 600, "log10_per_second": {"r²SCAN+rVV10": 10.5, "HSE06-D3(BJ)": 9.9, "rev-vdW-DF2": 10.7, "RPBE": null}, "spread_in_decades": 0.8}, {"celsius": 800, "log10_per_second": {"r²SCAN+rVV10": 10.8, "HSE06-D3(BJ)": 10.4, "rev-vdW-DF2": 11.0, "RPBE": null}, "spread_in_decades": 0.6}, {"celsius": 1000, "log10_per_second": {"r²SCAN+rVV10": 11.1, "HSE06-D3(BJ)": 10.7, "rev-vdW-DF2": 11.3, "RPBE": null}, "spread_in_decades": 0.6}]}, {"of": "Backwards from the path's end over the saddle.", "rates": [{"celsius": 400, "log10_per_second": {"r²SCAN+rVV10": -1.2, "HSE06-D3(BJ)": -1.1, "rev-vdW-DF2": 1.8, "RPBE": 1.2}, "spread_in_decades": 3.0}, {"celsius": 600, "log10_per_second": {"r²SCAN+rVV10": 2.2, "HSE06-D3(BJ)": 2.3, "rev-vdW-DF2": 4.5, "RPBE": 4.0}, "spread_in_decades": 2.3}, {"celsius": 800, "log10_per_second": {"r²SCAN+rVV10": 4.3, "HSE06-D3(BJ)": 4.4, "rev-vdW-DF2": 6.2, "RPBE": 5.8}, "spread_in_decades": 1.9}, {"celsius": 1000, "log10_per_second": {"r²SCAN+rVV10": 5.8, "HSE06-D3(BJ)": 5.8, "rev-vdW-DF2": 7.4, "RPBE": 7.0}, "spread_in_decades": 1.6}]}]}, "notes": ["HSE06-D3(BJ)'s exact exchange is on VASP's coarser grid (PRECFOCK = Fast). "], "states": {"about": "All of these are r²SCAN+rVV10's, unless a key names another method. An atom's number is its place in the cell, and a bonded neighbour is any atom within about 1.3 times the sum of the covalent radii, which at a saddle can be a mere contact. Energies count from the surface before the step, with any arriving gas far away. An imaginary wavenumber is from DFT's curvature along a direction that the optimiser's model gave, so its size is roughly a lower limit. Stiff vibrations are the harmonic ones above 1300 cm⁻¹, of the atoms around the reacting bonds alone. An atom's moment is that within its Voronoi cell. A slab's gap and edges are those of the whole thin slab at its k-points, surface states and underside included, so they aren't the material's own. Those points omit Γ, so they can overstate even the slab's gap, and serve only to compare states. Where a molecule has no bound empty level, its LUMO is a state of its box. The dipole is the whole cell's, and is positive where its positive end is on top. Bader's charges are left out where their basins were doubtful, and on a slab with covalent bonds between like atoms, where their signs can mislead. Hirshfeld's are on another scale, and are usually several times smaller. ", "in_order": [{"state": "the surface before the step", "is": "a minimum", "bonded_neighbours_Å": {"Si11": "Si12 2.34, Si23 2.39, Si27 2.39", "Si15": "Si27 2.33, Si31 2.33, Si16 2.34"}, "hirshfeld_charges_e": {"Si11": -0.08, "Si15": 0.1}, "gap_eV": {"r²SCAN+rVV10": 0.58, "HSE06-D3(BJ)": 0.94}, "band_edges_from_the_vacuum_eV": {"r²SCAN+rVV10": {"highest_filled": -5.35, "lowest_empty": -4.77}, "HSE06-D3(BJ)": {"highest_filled": -5.5, "lowest_empty": -4.56}}, "dipole_e_Å": -0.33}, {"state": "the arriving gas", "is": "a molecule of GeC₄H₁₂", "lengths_Å": {"Ge145–H159": 1.53}, "stiff_vibrations_per_cm": [1437, 2122, 2135, 2138, 3012, 3063], "bonded_neighbours_Å": {"Ge145": "H161 1.53, H159 1.53, H160 1.53, C146 1.96", "H159": "Ge145 1.53"}, "hirshfeld_charges_e": {"Ge145": 0.28, "H159": -0.07}, "homo_lumo_gap_eV": {"r²SCAN+rVV10": 6.99, "HSE06-D3(BJ)": 7.28}}, {"state": "the path's start", "is": "a minimum", "energy_eV": -0.84, "lengths_Å": {"Ge145–Si11": 4.15, "H159–Si15": 1.73, "Ge145–H159": 1.63}, "stiff_vibrations_per_cm": [1423, 1707, 2124, 2167, 3003, 3073], "bonded_neighbours_Å": {"Si11": "Si12 2.33, Si23 2.38, Si27 2.39", "Si15": "H159 1.73, Si31 2.35, Si27 2.36, Si16 2.41", "Ge145": "H160 1.52, H161 1.52, H159 1.63, C146 1.95", "H159": "Ge145 1.63, Si15 1.73"}, "hirshfeld_charges_e": {"Si11": -0.1, "Si15": 0.09, "Ge145": 0.35, "H159": -0.06}, "gap_eV": {"r²SCAN+rVV10": 0.59, "HSE06-D3(BJ)": 0.96}, "dipole_e_Å": 0.33}, {"state": "the saddle", "is": "a saddle", "energy_eV": -0.46, "lengths_Å": {"Ge145–Si11": 3.13, "H159–Si15": 1.67, "Ge145–H159": 1.78}, "angles_deg": {"H159–Ge145–Si11": 70, "Ge145–H159–Si15": 173}, "stiff_vibrations_per_cm": [1406, 1421, 2103, 2135, 2989, 3065], "bonded_neighbours_Å": {"Si11": "Si27 2.35, Si12 2.36, Si23 2.40", "Si15": "H159 1.67, Si27 2.34, Si31 2.38, Si16 2.42", "Ge145": "H161 1.53, H160 1.53, H159 1.78, C146 1.97", "H159": "Si15 1.67, Ge145 1.78"}, "hirshfeld_charges_e": {"Si11": -0.04, "Si15": 0.08, "Ge145": 0.3, "H159": -0.07}, "gap_eV": {"r²SCAN+rVV10": 0.57, "HSE06-D3(BJ)": 0.93}, "dipole_e_Å": 0.15}, {"state": "the path's end", "is": "a minimum", "energy_eV": -2.48, "lengths_Å": {"Ge145–Si11": 2.39, "H159–Si15": 1.49, "Ge145–H159": 4.72}, "stiff_vibrations_per_cm": [1432, 2063, 2075, 2189, 3012, 3069], "bonded_neighbours_Å": {"Si11": "Si23 2.36, Si27 2.37, Si12 2.39, Ge145 2.39", "Si15": "H159 1.49, Si31 2.35, Si27 2.36, Si16 2.40", "Ge145": "H160 1.54, H161 1.54, C146 1.96, Si11 2.39", "H159": "Si15 1.49"}, "hirshfeld_charges_e": {"Si11": 0.01, "Si15": 0.07, "Ge145": 0.21, "H159": -0.06}, "moments_muB": {"cell": 0.0, "Si12": 0.63, "Si16": -0.62}, "gap_eV": {"r²SCAN+rVV10": 0.58, "HSE06-D3(BJ)": 0.93}, "dipole_e_Å": 0.03}]}, "structures": {"about": "Positions in Å of the reacting groups and the atoms that hold them, with the vacuum along +z. The slab is periodic in its plane, so two bonded atoms may be printed a cell apart. The minima and saddles are r²SCAN+rVV10's.", "the path's start": "Si11 8.33 7.69 15.21; Si12 10.55 7.70 14.51; Si15 8.61 11.54 14.74; Si16 10.94 11.53 15.32; Si23 7.79 5.87 13.79; Si27 7.81 9.53 13.79; Si31 7.81 13.54 13.78; Ge145 6.83 10.99 17.23; C146 6.44 12.27 18.65; C147 6.51 13.75 18.27; C148 5.48 14.10 17.19; H149 5.54 15.17 16.94; H150 5.65 13.54 16.27; H151 4.46 13.88 17.54; C152 6.31 14.62 19.50; H153 5.31 14.48 19.92; H154 7.04 14.38 20.28; H155 6.42 15.68 19.25; H156 7.51 13.96 17.86; H157 5.43 12.01 19.00; H158 7.14 12.05 19.47; H159 7.98 11.73 16.34; H160 7.51 9.70 17.69; H161 5.70 10.73 16.24", "the saddle": "Si11 8.32 7.85 15.12; Si12 10.60 7.73 14.51; Si15 8.57 11.44 14.80; Si16 10.94 11.50 15.30; Si23 7.76 5.90 13.85; Si27 7.82 9.58 13.61; Si31 7.80 13.49 13.87; Ge145 7.62 9.64 17.59; C146 7.87 11.24 18.72; C147 7.57 12.59 18.09; C148 6.14 12.67 17.57; H149 5.94 13.65 17.12; H150 5.93 11.92 16.81; H151 5.42 12.52 18.38; C152 7.85 13.72 19.08; H153 7.19 13.64 19.95; H154 8.89 13.69 19.43; H155 7.68 14.69 18.61; H156 8.25 12.73 17.24; H157 7.21 11.06 19.58; H158 8.90 11.20 19.09; H159 8.06 10.65 16.19; H160 8.36 8.50 18.28; H161 6.15 9.30 17.33", "the path's end": "Si11 8.41 7.67 15.01; Si12 10.80 7.66 14.91; Si15 8.36 11.57 14.97; Si16 10.76 11.54 14.94; Si23 7.80 5.80 13.69; Si27 7.77 9.60 13.81; Si31 7.80 13.52 13.78; Ge145 7.39 6.99 17.06; C146 7.60 8.12 18.65; C147 7.39 9.61 18.41; C148 6.02 9.90 17.81; H149 5.85 10.98 17.71; H150 5.90 9.46 16.81; H151 5.22 9.50 18.44; C152 7.58 10.40 19.70; H153 6.83 10.11 20.45; H154 8.57 10.21 20.14; H155 7.49 11.48 19.53; H156 8.15 9.95 17.70; H157 6.89 7.75 19.40; H158 8.61 7.93 19.04; H159 7.86 11.63 16.37; H160 7.99 5.60 17.33; H161 5.90 6.77 16.72"}, "notes_on_the_results": {"doubts": ["A further relaxation, which began with an unpaired electron on each lone dangling bond, lowered the path's end by 0.18 eV in r²SCAN+rVV10, and the values use that form. The way to it wasn't calculated, and any other state with two such bonds may be too high by about as much."]}, "run_times": ["relaxations with the learned potential PET-MAD and D3(BJ) (144 atoms): 48 s on 8 vCPUs (AMD EPYC).", "r²SCAN+rVV10 relaxation in VASP, with the learned potential PET-MAD choosing the steps, 14 runs (144 to 163 atoms): 725 to 7,506 s each on 32 vCPUs (AMD EPYC, Intel Xeon).", "r²SCAN+rVV10 single point in VASP, after a rough start in RPBE, 16 runs (144 to 161 atoms): 917 to 6,548 s each on 32 vCPUs (AMD EPYC, Intel Xeon).", "search for the step's paths with the learned potential PET-MAD and D3(BJ) (161 atoms): 5,029 s on 16 vCPUs (AMD EPYC).", "r²SCAN+rVV10 relaxation of a molecule in VASP, with the learned potential PET-MAD choosing the steps (17 atoms): 2,311 s on 8 vCPUs (AMD EPYC).", "r²SCAN+rVV10 single point of a molecule in VASP, after a rough start in RPBE (17 atoms): 213 s on 8 vCPUs (AMD EPYC).", "r²SCAN+rVV10 search for saddles and their ends in VASP, with the learned potential PET-MAD choosing the steps (161 atoms): 16,521 s on 32 vCPUs (Intel Xeon).", "rev-vdW-DF2 single point of a molecule in VASP, after a rough start in RPBE (17 atoms): 99 s on 8 vCPUs (AMD EPYC).", "RPBE single point of a molecule in VASP, after a rough start in RPBE (17 atoms): 41 s on 8 vCPUs (Intel Xeon).", "HSE06-D3(BJ) single point of a molecule in VASP, after a rough start in RPBE (17 atoms): 83 s on 8 vCPUs (AMD EPYC).", "rev-vdW-DF2 single point in VASP, after a rough start in RPBE, 3 runs (144 to 161 atoms): 475 to 848 s each on 16 vCPUs (AMD EPYC, Intel Xeon).", "RPBE single point in VASP, after a rough start in RPBE, 3 runs (144 to 161 atoms): 305 to 451 s each on 16 vCPUs (AMD EPYC, Intel Xeon).", "HSE06-D3(BJ) single point in VASP, after a rough start in RPBE, 5 runs (144 to 161 atoms): 1,220 to 5,004 s each on 32 vCPUs (AMD EPYC, Intel Xeon).", "rev-vdW-DF2 single point in VASP, after a rough start in RPBE, 2 runs (161 atoms): 629 to 764 s each on 32 vCPUs (AMD EPYC, Intel Xeon).", "RPBE single point in VASP, after a rough start in RPBE, 2 runs (161 atoms): 517 to 671 s each on 32 vCPUs (AMD EPYC).", "r²SCAN+rVV10 force constants by finite differences in VASP, 4 runs (144 to 161 atoms): 8,072 to 32,188 s each on 32 vCPUs (AMD EPYC).", "r²SCAN+rVV10 force constants by finite differences in VASP (17 atoms): 2,141 s on 8 vCPUs (AMD EPYC).", "search for the lowest product with the learned potential PET-MAD and D3(BJ) (161 atoms): 693 s on 16 vCPUs (AMD EPYC)."]}